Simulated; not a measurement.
{"material": "amorphous SiO₂/largely crystalline HfO₂ with an oxide layer of 50% Sm and 50% Te", "family": "dipole layers between amorphous silica and largely crystalline hafnia", "design": {"dopant": "Sm", "codopant": "Te", "share": 50}, "added_cations_1e14_per_cm2": {"Sm": 3.63, "Te": 3.63}, "method": "Learned potentials made this structure. NEP89 quenched the two films, and PET-MAD relaxed them, and then, with every mass set to 25 u, melted the middle of the stack at 5000 K, held it at 3200 K for 4.5 ps, cooled it to 1400 K in 9 ps and then to 100 K, and relaxed it. r²SCAN in our DFT code at 500 eV (PAW, Γ point, dipole correction) then relaxed it for up to 12 steps, towards 0.12 eV/Å. Atoms tagged 0 stayed where the potentials put them, and those tagged 2 moved as one body. The undoped stacks' and crystalline oxides' values were calculated beforehand in our DFT code, with the same PAW files. A threshold shift is the vacuum step of a blank, which is the same stack with a layer of HfO₂, less this stack's. The learned potential is poor for open 4f shells, so it melted Y in place of Sm, and only the DFT relaxation tells the two apart. There Sm is trivalent, with its 4f electrons held in the core, so their levels are left out of the gap.", "check_against_measurements": "This method missed its check: for six elements, differences between mean shifts were 0.32 V off, where 0.25 was allowed and predicting no change gives 0.44. That supports a large change's direction, and not its size. The other quantities are unchecked. No measured shift was compared for Sm. No measured shift was compared for Te.", "limits": "There is no silicon channel, gate metal or fixed charge, and the layer was put at the interface by hand. The potentials have no explicit long-range electrostatics. PET-MAD's energies favour large dipoles more than r²SCAN's do, so it probably exaggerates differences between layers. The slab's free faces can set its gap. The melt's height is fixed by an assumed volume for each oxide, which the added thickness mostly repeats.", "note": "This is one small glass. Its step scatters from glass to glass by 0.6 to 1.2 V, depending on the layer, so only the mean of many is a prediction. A state's shares are as our DFT code divides it among the atoms, and another division would give other shares.", "caution": "Some of these results are doubtful; see the notes after them.", "zero_of_the_shifts": "The blank only adds HfO₂ to HfO₂, which should shift nothing, yet its vacuum step lies 0.26 ± 0.05 V from that of the stack with no layer, for an unknown cause. So the zero of these shifts is unsure by about that much, and those from the blank were mostly more negative than the measured ones.", "threshold_shift_of_all_cells_V": {"mean": -0.492, "standard_error": 0.078, "cells": 128, "mean_from_the_stack_with_no_layer": -0.228}, "r2SCAN": {"vacuum_step_hafnia_less_silica_eV": -0.57, "slab_gap_eV": 2.885, "highest_filled_state_shares": {"Si": 0.0, "O": 0.95, "Hf": 0.04, "Sm": 0.0, "Te": 0.0}, "lowest_empty_state_shares": {"Si": 0.01, "O": 0.44, "Hf": 0.05, "Sm": 0.01, "Te": 0.49}, "threshold_shift_V": -0.904, "largest_force_left_eV_per_angstrom": 1.142, "dopants": {"Sm": {"effective_coordination_number": 6.02, "oxygen_bond_angstrom": 2.351, "share_of_its_oxygens_on_Si": 0.44, "share_of_its_oxygens_on_Hf": 0.68}, "Te": {"effective_coordination_number": 2.89, "oxygen_bond_angstrom": 1.883, "share_of_its_oxygens_on_Si": 0.08, "share_of_its_oxygens_on_Hf": 0.75}}, "Si_O_Si_bridges": 42, "oxygens_on_one_Si": 12, "O_O_bonds": 0}, "structure_from_the_learned_potentials": {"cell_angstrom": [10.5, 10.5, 30.0], "elements": "Si Si O O O O O Si O O Si O O O Si O O O Si O O Si Si O O O O Si O O O O Si O Si O Si O Si O O O O O Si O Si Si Si O O Si Si O O O O O O Si O O O O O Si O Si Si O Si O O O O Hf O Hf Hf Hf O O O O O O Hf Hf Hf O O O Hf Hf Hf O O O O O Hf O O O O Hf Hf O O Hf O Hf O O O Hf Hf O O O Hf Hf O O Hf O Hf Hf O Hf O Hf O O O O O O O O O O O O Sm O Te Sm Sm O O O O O Te O O Sm O O O O O Te O Te", "tags": "0001110101000000110010010001101100011110110111111000000001011011000101102221221221121121121221121121222211112222121212121211112221221111111122221111111111111111111111", "positions_angstrom": [[7.484, 8.54, 6.403], [7.099, 0.85, 6.392], [1.597, 6.34, 6.061], [6.436, 1.305, 12.193], [5.071, 3.822, 12.349], [7.527, 8.988, 16.447], [4.735, 9.194, 9.07], [9.092, 8.574, 12.568], [6.748, 2.186, 5.525], [0.236, 3.244, 11.45], [2.865, 2.581, 6.528], [6.34, 3.605, 7.636], [8.898, 7.745, 6.45], [1.711, 3.65, 6.091], [1.023, 4.974, 6.702], [5.766, 0.5, 7.291], [4.554, 6.871, 15.294], [8.034, 4.517, 12.273], [5.43, 6.338, 6.167], [4.28, 2.982, 5.888], [7.616, 2.682, 10.396], [6.027, 9.98, 8.542], [9.657, 0.68, 8.222], [1.016, 5.745, 10.783], [5.428, 6.012, 7.782], [2.886, 7.628, 8.018], [1.308, 4.886, 8.304], [5.766, 5.644, 15.511], [4.249, 6.315, 11.834], [9.919, 5.189, 6.511], [6.741, 0.232, 9.792], [2.488, 4.398, 12.466], [6.574, 5.019, 8.419], [10.076, 2.051, 9.016], [5.82, 3.424, 6.095], [2.209, 2.132, 10.331], [6.391, 1.616, 10.568], [6.602, 4.108, 18.953], [3.924, 4.745, 11.709], [6.456, 7.503, 5.737], [4.907, 1.984, 10.033], [9.365, 4.793, 9.86], [7.07, 8.876, 7.951], [7.066, 1.013, 14.594], [8.039, 4.257, 10.671], [6.695, 4.977, 10.022], [0.961, 4.632, 12.003], [6.904, 0.084, 13.252], [0.49, 9.603, 10.435], [3.097, 2.569, 8.127], [2.08, 8.963, 5.932], [1.762, 10.338, 6.762], [2.645, 7.499, 6.413], [8.332, 1.097, 7.412], [2.472, 10.2, 8.206], [7.482, 9.965, 5.591], [10.321, 6.966, 8.461], [2.012, 8.946, 10.181], [4.007, 6.961, 5.724], [0.252, 5.609, 9.376], [0.489, 0.576, 11.142], [2.395, 1.121, 6.007], [9.864, 9.896, 9.251], [3.72, 4.295, 10.132], [0.201, 0.15, 7.091], [9.241, 6.435, 7.34], [7.943, 5.784, 8.031], [0.596, 2.028, 10.422], [3.154, 8.936, 8.94], [10.29, 8.606, 11.496], [3.518, 2.77, 9.652], [5.884, 4.93, 5.439], [5.574, 4.082, 22.545], [5.576, 7.582, 22.538], [8.102, 0.589, 22.739], [0.169, 4.158, 20.457], [8.099, 7.587, 22.736], [4.318, 0.582, 24.122], [5.674, 0.357, 20.235], [9.567, 4.085, 24.134], [2.848, 7.579, 22.729], [8.071, 7.325, 12.191], [8.351, 10.008, 12.727], [0.327, 0.595, 22.54], [1.436, 5.751, 20.874], [3.859, 4.168, 18.905], [4.319, 4.08, 24.127], [7.904, 2.558, 19.12], [2.714, 9.185, 19.159], [5.607, 2.334, 24.502], [4.942, 10.465, 15.838], [0.323, 4.082, 22.551], [9.568, 7.585, 24.123], [8.848, 5.972, 13.767], [7.632, 5.892, 18.88], [3.168, 2.328, 24.556], [4.005, 7.488, 18.825], [9.116, 7.303, 18.231], [0.359, 9.337, 24.485], [2.936, 1.96, 17.058], [1.736, 9.333, 23.018], [0.325, 7.581, 22.54], [2.852, 0.585, 22.731], [3.169, 9.33, 24.543], [4.337, 2.047, 20.16], [0.327, 0.55, 20.432], [5.24, 4.07, 20.433], [0.093, 5.218, 13.227], [8.418, 5.84, 24.555], [9.571, 0.586, 24.125], [5.578, 0.592, 22.543], [1.732, 2.332, 23.03], [1.783, 0.537, 18.943], [5.607, 9.333, 24.489], [8.541, 1.853, 16.937], [6.984, 5.835, 23.027], [2.697, 2.484, 19.06], [8.099, 4.085, 22.748], [9.255, 5.556, 20.149], [3.169, 5.835, 24.553], [5.34, 7.606, 20.494], [6.986, 9.337, 23.026], [1.572, 2.429, 20.873], [8.852, 4.224, 17.882], [6.759, 0.501, 16.807], [6.805, 2.346, 20.85], [4.316, 7.58, 24.117], [1.731, 5.83, 23.03], [8.42, 9.336, 24.554], [2.684, 5.849, 19.204], [0.358, 5.837, 24.501], [6.983, 2.336, 23.032], [6.676, 5.841, 20.82], [8.423, 3.987, 14.907], [6.687, 9.286, 20.972], [5.217, 10.093, 18.314], [4.141, 5.844, 20.71], [6.729, 6.074, 14.223], [2.951, 8.635, 16.72], [1.507, 9.361, 20.889], [8.42, 2.335, 24.561], [5.607, 5.834, 24.494], [0.359, 2.332, 24.504], [2.848, 4.081, 22.745], [5.88, 7.346, 12.611], [6.403, 6.079, 16.915], [9.498, 3.395, 16.331], [5.364, 8.197, 17.199], [10.278, 7.723, 20.3], [5.716, 2.22, 16.884], [5.859, 9.379, 13.214], [9.106, 6.344, 15.812], [1.339, 4.092, 18.842], [4.148, 9.398, 20.554], [4.252, 1.772, 15.77], [9.572, 9.739, 19.908], [7.242, 0.757, 18.798], [6.605, 3.264, 13.627], [1.476, 7.611, 18.951], [5.273, 4.174, 15.19], [6.592, 7.586, 18.942], [9.635, 2.354, 20.043], [2.49, 5.789, 17.002], [2.603, 7.096, 15.722], [9.59, 7.959, 13.987], [9.266, 8.083, 16.528]]}, "structure_after_r2SCAN": {"cell_angstrom": [10.5, 10.5, 30.0], "elements": "Si Si O O O O O Si O O Si O O O Si O O O Si O O Si Si O O O O Si O O O O Si O Si O Si O Si O O O O O Si O Si Si Si O O Si Si O O O O O O Si O O O O O Si O Si Si O Si O O O O Hf O Hf Hf Hf O O O O O O Hf Hf Hf O O O Hf Hf Hf O O O O O Hf O O O O Hf Hf O O Hf O Hf O O O Hf Hf O O O Hf Hf O O Hf O Hf Hf O Hf O Hf O O O O O O O O O O O O Sm O Te Sm Sm O O O O O Te O O Sm O O O O O Te O Te", "tags": "0001110101000000110010010001101100011110110111111000000001011011000101102221221221121121121221121121222211112222121212121211112221221111111122221111111111111111111111", "positions_angstrom": [[7.484, 8.54, 6.403], [7.099, 0.85, 6.392], [1.597, 6.34, 6.061], [6.347, 1.206, 12.152], [5.179, 4.441, 12.361], [7.536, 8.719, 16.418], [4.735, 9.194, 9.07], [9.042, 8.461, 12.502], [6.748, 2.186, 5.525], [0.251, 3.222, 11.452], [2.865, 2.581, 6.528], [6.34, 3.605, 7.636], [8.898, 7.745, 6.45], [1.711, 3.65, 6.091], [1.023, 4.974, 6.702], [5.766, 0.5, 7.291], [4.542, 6.538, 15.091], [8.141, 4.5, 12.243], [5.43, 6.338, 6.167], [4.28, 2.982, 5.888], [7.598, 2.664, 10.462], [6.027, 9.98, 8.542], [9.657, 0.68, 8.222], [0.97, 5.742, 10.783], [5.428, 6.012, 7.782], [2.886, 7.628, 8.018], [1.308, 4.886, 8.304], [5.735, 5.376, 15.506], [4.009, 6.539, 11.518], [9.919, 5.189, 6.511], [6.771, 0.232, 9.762], [2.528, 4.426, 12.365], [6.574, 5.019, 8.419], [10.076, 2.051, 9.016], [5.82, 3.424, 6.095], [2.213, 2.12, 10.334], [6.389, 1.583, 10.554], [6.243, 3.751, 18.998], [3.871, 4.948, 11.554], [6.456, 7.503, 5.737], [4.9, 1.979, 10.07], [9.376, 4.735, 9.799], [7.07, 8.876, 7.951], [7.116, 0.805, 14.486], [8.068, 4.244, 10.654], [6.715, 4.953, 10.014], [0.968, 4.616, 11.987], [6.856, -0.075, 13.127], [0.463, 9.573, 10.422], [3.097, 2.569, 8.127], [2.08, 8.963, 5.932], [1.762, 10.338, 6.762], [2.645, 7.499, 6.413], [8.332, 1.097, 7.412], [2.472, 10.2, 8.206], [7.482, 9.965, 5.591], [10.321, 6.966, 8.461], [1.995, 8.946, 10.167], [4.007, 6.961, 5.724], [0.243, 5.598, 9.364], [0.483, 0.549, 11.132], [2.395, 1.121, 6.007], [9.837, 9.895, 9.243], [3.76, 4.283, 10.058], [0.201, 0.15, 7.091], [9.241, 6.435, 7.34], [7.943, 5.784, 8.031], [0.598, 2.004, 10.424], [3.154, 8.936, 8.94], [10.247, 8.537, 11.432], [3.517, 2.748, 9.648], [5.884, 4.93, 5.439], [5.212, 3.722, 22.552], [5.215, 7.222, 22.546], [7.74, 0.229, 22.747], [-0.167, 3.789, 20.448], [7.737, 7.227, 22.744], [3.956, 0.222, 24.13], [5.219, -0.012, 20.273], [9.206, 3.724, 24.142], [2.486, 7.219, 22.737], [8.022, 7.204, 12.186], [8.293, 9.897, 12.568], [-0.035, 0.235, 22.548], [1.083, 5.399, 20.826], [3.515, 3.833, 18.907], [3.957, 3.72, 24.135], [7.47, 2.133, 19.094], [2.47, 8.919, 19.311], [5.246, 1.974, 24.51], [5.136, 10.116, 16.058], [-0.038, 3.722, 22.559], [9.206, 7.225, 24.131], [8.891, 5.905, 13.745], [7.273, 5.545, 18.906], [2.806, 1.968, 24.564], [3.675, 7.19, 18.827], [8.803, 6.899, 18.237], [-0.002, 8.977, 24.493], [3.007, 1.576, 17.164], [1.374, 8.973, 23.026], [-0.036, 7.221, 22.548], [2.49, 0.225, 22.739], [2.807, 8.97, 24.551], [3.956, 1.771, 20.297], [-0.045, 0.23, 20.404], [4.859, 3.755, 20.452], [0.169, 5.166, 13.265], [8.056, 5.48, 24.563], [9.209, 0.226, 24.133], [5.217, 0.232, 22.55], [1.37, 1.972, 23.038], [1.423, 0.232, 18.955], [5.245, 8.973, 24.497], [8.717, 1.486, 16.869], [6.622, 5.475, 23.035], [2.38, 2.13, 19.102], [7.737, 3.726, 22.756], [8.889, 5.155, 20.136], [2.807, 5.475, 24.561], [4.992, 7.251, 20.518], [6.624, 8.977, 23.034], [1.191, 2.091, 20.873], [8.382, 3.868, 17.813], [7.105, 0.28, 16.467], [6.474, 1.896, 20.817], [3.955, 7.22, 24.125], [1.37, 5.47, 23.038], [8.059, 8.976, 24.562], [2.352, 5.546, 19.143], [-0.004, 5.477, 24.509], [6.622, 1.976, 23.04], [6.308, 5.489, 20.839], [8.53, 3.661, 14.898], [6.334, 8.975, 20.957], [4.218, 9.79, 18.637], [3.766, 5.512, 20.689], [6.836, 5.757, 14.319], [2.793, 8.206, 16.331], [1.107, 9.048, 20.92], [8.058, 1.975, 24.569], [5.246, 5.474, 24.502], [-0.002, 1.972, 24.512], [2.486, 3.721, 22.753], [5.737, 7.069, 12.696], [6.228, 5.815, 16.951], [9.491, 3.219, 16.44], [5.081, 8.096, 17.218], [9.96, 7.376, 20.299], [5.877, 1.94, 16.769], [5.8, 9.247, 13.146], [9.222, 6.174, 15.774], [0.978, 3.717, 18.785], [3.751, 8.944, 20.865], [4.31, 1.393, 15.892], [9.269, 9.448, 19.672], [6.76, 0.345, 18.572], [6.639, 3.224, 13.56], [1.178, 7.315, 18.859], [5.247, 3.904, 15.171], [6.283, 7.288, 18.987], [9.243, 2.009, 19.969], [2.414, 5.446, 16.899], [2.53, 6.602, 15.482], [9.586, 7.88, 13.92], [9.241, 7.808, 16.703]]}, "notes_on_the_results": {"known_limit": "Where our DFT code holds a lanthanide's 4f shell in the core, it uses pslibrary's PAW files with an added f projector. That projector was set by agreement with VASP, so a repeat in VASP isn't wholly independent. "}, "run_times": ["melt and quench of 2 cells with the learned potential PET-MAD, 64 runs (166 atoms): 2,149 to 7,914 s each on 4 vCPUs (AMD EPYC, Intel Xeon).", "r²SCAN relaxation in our DFT code, 128 runs (166 atoms): 129 to 959 s each on 16 vCPUs (AMD EPYC, Intel Xeon).", "HSE06 single point in our DFT code, 4 runs (166 atoms): 522 to 1,186 s each on 16 vCPUs (AMD EPYC, Intel Xeon)."]}